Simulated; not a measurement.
{"formula": "Sn6GeF16", "space_group": "C2/c", "property": "Mössbauer parameters", "of": {"nucleus": "119Sn"}, "method": {"name": "r²SCAN+rVV10", "program": "dft", "known_error": "In our tests its isomer shifts missed 27 measured ones by 0.12 mm/s on average, and its splittings were typically a quarter off, and too large for tin(II)."}, "notes": ["The parameters are for atoms at rest. Velocities are for the γ ray of 23.87 keV. The splitting has the sign of eQVzz, for the excited level's tabulated quadrupole moment Q of −132 mb (Stone, IAEA, INDC(NDS)-0833, 2021). A site's number counts its element's sites in the structure's order.", "The isomer shift is against CaSnO₃ or SnO₂, from the density at the nucleus by a straight line that is fitted to the measured shifts of 27 sites. How well it ranks similar crystals hasn't been tested.", "Spin–orbit coupling is left out, which can move the gradients at and beside Sn. In our tests it moved some heavy elements' by next to nothing, and Bi's in Bi₂Se₃ by over half.", "The remaining notes are on the crystal's structure and ground state.", "The gap of a halide in r²SCAN+rVV10 is typically 25 to 35% too narrow, by our tests."], "values": {"sites": {"Sn1": {"isomer_shift_mm_per_s": 3.45, "quadrupole_splitting_mm_per_s": 1.99, "Vzz_1e21_V_per_m2": -23.7, "asymmetry": 0.31, "Vzz_axis": "at 42° to its shortest bond (to F)"}, "Sn2": {"isomer_shift_mm_per_s": 3.7, "quadrupole_splitting_mm_per_s": 1.91, "Vzz_1e21_V_per_m2": -22.5, "asymmetry": 0.38, "Vzz_axis": "at 43° to its shortest bond (to F)"}, "Sn3": {"isomer_shift_mm_per_s": 3.98, "quadrupole_splitting_mm_per_s": 1.32, "Vzz_1e21_V_per_m2": -15.6, "asymmetry": 0.35, "Vzz_axis": "at 39° to its shortest bond (to F)"}}, "mean_isomer_shift_mm_per_s": 3.71}, "structure": {"cell": {"a": 17.626, "b": 7.593, "c": 10.849, "beta": 91.09}, "sites": [["Sn", "8f", 0.0682, 0.166, 0.3933], ["Sn", "8f", 0.1414, 0.3946, 0.0285], ["Sn", "8f", 0.2082, 0.0908, 0.6791], ["Ge", "4e", 0, 0.6727, 0.25], ["F", "8f", 0.0424, 0.3287, 0.5997], ["F", "8f", 0.0659, 0.1591, 0.8004], ["F", "8f", 0.0666, 0.4935, 0.7988], ["F", "8f", 0.1308, 0.0031, 0.5095], ["F", "8f", 0.1487, 0.1372, 0.2506], ["F", "8f", 0.1583, 0.3413, 0.4528], ["F", "8f", 0.2198, 0.4924, 0.1567], ["F", "8f", 0.2336, 0.368, 0.904]], "relaxed_in": "r²SCAN+rVV10", "starting_structure": "a guess, made by putting other elements into another crystal's structure, and relaxing or resizing it with learned potentials"}, "ground_state": {"method": "r²SCAN+rVV10", "program": "dft", "energy_above_hull_meV_per_atom": 0, "magnetic_order": "none"}, "notes_on_the_results": {"notes": ["By Löwdin's projections, Sn1's valence shell holds 1.75 s and 1.14 p electrons, of which the p orbital along the axis of Vzz holds 0.54 electrons, and the two across it 0.30 each on average; Sn2's valence shell holds 1.80 s and 1.06 p electrons, of which the p orbital along the axis of Vzz holds 0.50 electrons, and the two across it 0.28 each on average; Sn3's valence shell holds 1.83 s and 1.02 p electrons, of which the p orbital along the axis of Vzz holds 0.44 electrons, and the two across it 0.29 each on average. These counts move charge from anions to cations, so they compare only between sites with like neighbours, and to about 0.03 electron. In our tests such counts followed large changes of a gradient, but not always those of about 10%. In a few test crystals an s electron was worth about +3.6 mm/s of shift, and a p electron −0.4."]}, "run_times": {"this_property": ["r²SCAN+rVV10 single point with electric field gradients (46 atoms, 64 k-points): 33 s on 16 vCPUs (AMD EPYC).", "r²SCAN+rVV10 single point (46 atoms, 64 k-points): 50 s on 16 vCPUs (AMD EPYC).", "Together these used 22 vCPU-minutes."]}}